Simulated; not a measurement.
{"film": "amorphous Si₄O₅N₂", "gas": "HF", "bond": "Si–O", "reaction": "Si–O + HF → Si–F + H–O", "method": "Plane-wave PAW DFT in VASP 6.6.1, at Γ, in fixed periodic cells with one molecule and no spin. The learned potential PET-MAD, with D3(BJ), proposed paths from each bond's roomiest sides, chose the bonds that DFT repeats, and chose the optimiser's steps. r²SCAN+rVV10 converged every minimum and saddle on its own forces at 400 eV, and relaxed down both sides of each saddle. Vibrations, and the energies that an outcome or a doubt quotes, are also at those settings. The other energies are single points at those structures, at 600 eV and with harder PAW datasets for most non-metals, in r²SCAN+rVV10, r²SCAN, rev-vdW-DF2 and PBE0-D3(BJ), of which the last three may prefer other structures. The top and the products were also tried as a triplet and with opposed spins, in r²SCAN+rVV10.", "cells": "The film is modelled by 6 periodic cells, with no surface, which were chosen from 32 for a low energy, a wide gap and few dangling bonds. First learned NEP potentials quenched them from the melt at a median of about 4 K/ps and a chosen density, with springs against gas molecules, and the learned PET-MAD-S 1.6 annealed those. r²SCAN, in an earlier build of our DFT code, then aged each by keeping whichever of over 100 local disturbances lowered it, and r²SCAN+rVV10 relaxed it to zero stress. This record uses 3 of them, with their atoms relaxed again in VASP.", "atoms_in_a_cell": {"N": 20, "O": 50, "Si": 40}, "check_against_measurements": "These reactions missed our check against the literature, which is thin, and covers only H₂O and H₂ at Si–O, Ge–O, Si–Si and Si–N. With zero-point energies, r²SCAN+rVV10's lowest energies of reaction were 0.5 to 1.6 eV under four measured enthalpies, in silica, a sodium silicate and amorphous silicon, with one sign right. That mean error of 1.1 eV, or 530% of their size, misses both our first mark of 35% and the looser 0.3 eV that replaced it. Looking afterwards, we found each measured value between our lowest and typical ones, so these quickly made cells' most strained bonds are probably weaker than those that such measurements see. Only two of three measured orders were right, as H₂ came out harder to free from silicon than from its nitride. Two barriers met their mark of 25% on average, which says little: H₂'s release from silicon was 36% too high, and SiO₂'s typical barrier for H₂O matched a value that a model only extrapolates from the growth of cracks.", "known_errors": "In 14 such reactions of small molecules, all four functionals put the top too low against CCSD(T), by 0.16 to 0.23 eV on average (12 to 18%). So their agreement doesn't bound the error, and a rate may be 10³ to 10⁴ times too high at 25 °C, though tunnelling would raise the true one. Their energies of reaction were 0.03 to 0.05 eV off (4 to 8%). At 26 bonds in films, none of them a sulphide or selenide, our second DFT code agreed in r²SCAN+rVV10 to about 0.01 eV (1 to 2%). So did a 2×2×2 mesh, but for In₂O₃ and silicon's Si–Si, where it was 0.05 to 0.08 eV higher (3 to 13%). The search can miss the molecule's lowest pose near a bond, which leaves a barrier too low. The rest is by the learned potential. In a cell twice as wide, tops moved by 0.05 eV on average (3%) and products by 0.08 eV (13%), mostly down. The choice of random bonds leaves a typical value unsure by about 0.2 eV (11% of a top, and 27% of an energy of reaction), and a lowest value depends on these cells' few most strained bonds. In eight cases of silicon's compounds with no metal, a search with twice the effort moved no lowest or median top or energy of reaction by over 0.07 eV (7% of their mean size).", "definitions": "The molecule H–Y splits across one of the film's bonds M–X, to give M–Y and X–H. Here M is Si, X is O, and Y is the molecule's F. Energies over the free gas include the strain of making room in a cell of fixed volume, which a surface would spare, and which can outweigh the bonds' own energies in a dense film or for a large molecule. The molecule reacts alone, inside the film. A second molecule, a surface, a charge or a radical can lower the barrier greatly. Other reactions, as where H goes to an atom that isn't bonded to M, weren't searched, and may be easier or end lower. These products too may lie lower once they have moved further apart. The top is the path's highest saddle, and the barrier counts from the lowest minimum found before it, which is usually the intact molecule near the bond or bound to M. Its way through the film to that minimum isn't included, and may be the slower step. The potential also proposed other forms of the molecule and of the products near the path's two ends, and the ways between those and the path weren't followed. The energy of reaction is that of the products' lowest form found. Where the film relaxed lower once the gas was taken away, energies count from that. Rates are for one bond, by harmonic transition-state theory, with no tunnelling or back reaction. Only the molecule, M, X and X's own H vibrate, none more softly than 60 cm⁻¹. A prefactor goes with the barrier as given, and so holds the zero-point term. The rate at 1 bar is the rate once there times the chance that a molecule is there, in equilibrium with an ideal gas, and free energies have each gas at 1 bar. The film needn't last at these temperatures.", "search": "The cells have 301 such bonds. The potential searched 24 at random, and 24 more whose tops or products were their cell's lowest in a quicker look at the rest. At the random ones it found a saddle at 22 and products that didn't last at 2. Those counts aren't DFT's.", "summary_eV": {"the lowest top over the free gas": {"r²SCAN+rVV10": 0.1, "r²SCAN": 0.25, "rev-vdW-DF2": 0.13, "PBE0-D3(BJ)": 0.25}, "the barrier at the bond with the lowest top": {"r²SCAN+rVV10": 0.64, "r²SCAN": 0.65, "rev-vdW-DF2": 0.59, "PBE0-D3(BJ)": 0.71}, "the lowest energy of reaction": {"r²SCAN+rVV10": -1.6, "r²SCAN": -1.43, "rev-vdW-DF2": -1.28, "PBE0-D3(BJ)": -1.49, "note": "M and X stay bonded."}, "a typical top over the free gas": {"r²SCAN+rVV10": 1.03, "r²SCAN": 1.21, "rev-vdW-DF2": 1.03, "PBE0-D3(BJ)": 1.2, "note": "It's over 3 bonds. M and X stay bonded at 1 of them. A doubt at one of them: The path's own end is only 0.18 eV under its top, so the way on to the products' lowest form may pass higher. A doubt at one of them: The path's stretches weren't all joined by saddles' own descents, so it may have a further hump."}, "a typical barrier": {"r²SCAN+rVV10": 1.49, "r²SCAN": 1.51, "rev-vdW-DF2": 1.39, "PBE0-D3(BJ)": 1.54, "note": "It's over 3 bonds. M and X stay bonded at 1 of them. A doubt at one of them: The path's own end is only 0.18 eV under its top, so the way on to the products' lowest form may pass higher. A doubt at one of them: The path's stretches weren't all joined by saddles' own descents, so it may have a further hump."}, "a typical energy of reaction": {"r²SCAN+rVV10": 0.3, "r²SCAN": 0.48, "rev-vdW-DF2": 0.42, "PBE0-D3(BJ)": 0.44, "note": "It's over 3 bonds. M and X stay bonded at 1 of them."}}, "methods_agree_on": {"the sign of the lowest energy of reaction": true, "the sign of a typical energy of reaction": true, "the order of the bonds' tops": true, "the order of their energies of reaction": true}, "bonds": [{"cell": 1, "atoms_M_and_X": [75, 42], "chosen_for": "being typical", "outcome": "The path has one saddle.", "over_the_free_gas_and_the_bare_film_eV": {"before the top": {"r²SCAN+rVV10": -0.5, "r²SCAN": -0.36, "rev-vdW-DF2": -0.45, "PBE0-D3(BJ)": -0.42}, "top": {"r²SCAN+rVV10": 0.98, "r²SCAN": 1.15, "rev-vdW-DF2": 0.97, "PBE0-D3(BJ)": 1.14}, "products": {"r²SCAN+rVV10": 0.18, "r²SCAN": 0.35, "rev-vdW-DF2": 0.35, "PBE0-D3(BJ)": 0.28}}, "barrier_eV": {"r²SCAN+rVV10": 1.47, "r²SCAN": 1.5, "rev-vdW-DF2": 1.42, "PBE0-D3(BJ)": 1.56}, "r²SCAN+rVV10": {"zero-point_energies_to_add_eV": {"before the top": 0.06, "top": 0.03, "products": 0.11}, "top's_imaginary_wavenumber_with_the_rest_of_the_film_held_per_cm": 233, "bare_film": {"M's_neighbours_Å": "O 1.61, O 1.61, O 1.62, O 1.62", "X's_neighbours_Å": "Si 1.62, Si 1.62", "angles_at_X_from_M_degrees": [131], "distances_Å": {"M–X": 1.62}, "Bader_charges": {"M": 3.27, "X": -1.63}, "gap_at_Γ_eV": {"r²SCAN+rVV10": 4.91, "PBE0-D3(BJ)": 6.73}}, "before the top": {"distances_Å": {"M–X": 1.64, "M–Y": 3.76, "Y–H": 0.95, "X–H": 1.82}, "Bader_charges": {"M": 3.27, "X": -1.63, "Y": -0.78, "H": 0.75}, "Y's_neighbours_Å": "H 0.95", "gap_at_Γ_eV": {"r²SCAN+rVV10": 4.88, "PBE0-D3(BJ)": 6.71}}, "top": {"distances_Å": {"M–X": 1.77, "M–Y": 1.93, "Y–H": 1.37, "X–H": 1.06}, "Bader_charges": {"M": 3.27, "X": -1.56, "Y": -0.82, "H": 0.7}, "gap_at_Γ_eV": {"r²SCAN+rVV10": 4.9, "PBE0-D3(BJ)": 6.72}}, "products": {"distances_Å": {"M–X": 2.97, "M–Y": 1.57, "Y–H": 3.25, "X–H": 0.97}, "Bader_charges": {"M": 3.29, "X": -1.5, "Y": -0.84, "H": 0.68}, "Y's_neighbours_Å": "Si 1.57", "gap_at_Γ_eV": {"r²SCAN+rVV10": 4.92, "PBE0-D3(BJ)": 6.74}}, "atoms_about_M_at_the_top_Å": "Si(M) 0.00 0.00 0.00; O -0.64 1.19 0.87; O 0.53 0.50 -1.44; O 1.39 -0.29 0.89; O(X) -0.62 -1.62 0.36; F(Y) -1.71 -0.22 -0.86; H(H) -1.50 -1.39 -0.18; Si -2.00 1.11 1.71; Si -0.56 -2.64 1.69; O -2.69 -0.34 1.86; O 1.01 -3.06 1.75; O -1.22 -2.03 3.02; O -1.49 -3.89 1.26; O -4.05 -2.83 -0.03", "rates": {"25 °C": {"log10_prefactor_per_s": 12.1, "log10_rate_once_there_per_s": -12.8, "log10_rate_at_1_bar_per_s": -12.8, "its_range_over_the_methods": [-14.4, -11.9], "free_energy_of_reaction_eV": 0.71}, "400 °C": {"log10_prefactor_per_s": 11.6, "log10_rate_once_there_per_s": 0.6, "log10_rate_at_1_bar_per_s": -2.2, "its_range_over_the_methods": [-3.4, -2.1], "free_energy_of_reaction_eV": 1.28}, "900 °C": {"log10_prefactor_per_s": 11.5, "log10_rate_once_there_per_s": 5.1, "log10_rate_at_1_bar_per_s": 1.1, "its_range_over_the_methods": [0.4, 1.1], "free_energy_of_reaction_eV": 2.02}}}}, {"cell": 1, "atoms_M_and_X": [91, 26], "chosen_for": "being typical", "outcome": "The path has one saddle. The products' lowest form is 0.30 eV under the path's own end. M and X stay bonded in the products.", "over_the_free_gas_and_the_bare_film_eV": {"before the top": {"r²SCAN+rVV10": -0.43, "r²SCAN": -0.27, "rev-vdW-DF2": -0.33, "PBE0-D3(BJ)": -0.3}, "top": {"r²SCAN+rVV10": 1.1, "r²SCAN": 1.28, "rev-vdW-DF2": 1.09, "PBE0-D3(BJ)": 1.28}, "products": {"r²SCAN+rVV10": 0.6, "r²SCAN": 0.77, "rev-vdW-DF2": 0.67, "PBE0-D3(BJ)": 0.74}}, "barrier_eV": {"r²SCAN+rVV10": 1.53, "r²SCAN": 1.54, "rev-vdW-DF2": 1.42, "PBE0-D3(BJ)": 1.58}, "r²SCAN+rVV10": {"zero-point_energies_to_add_eV": {"before the top": 0.08, "top": 0.01, "products": 0.12}, "top's_imaginary_wavenumber_with_the_rest_of_the_film_held_per_cm": 476, "bare_film": {"M's_neighbours_Å": "O 1.58, O 1.59, O 1.61, O 1.62", "X's_neighbours_Å": "Si 1.59, Si 1.61", "angles_at_X_from_M_degrees": [128], "distances_Å": {"M–X": 1.59}, "Bader_charges": {"M": 3.27, "X": -1.64}, "gap_at_Γ_eV": {"r²SCAN+rVV10": 4.91, "PBE0-D3(BJ)": 6.73}}, "before the top": {"distances_Å": {"M–X": 1.6, "M–Y": 3.05, "Y–H": 0.95, "X–H": 2.64}, "Bader_charges": {"M": 3.27, "X": -1.64, "Y": -0.79, "H": 0.74}, "Y's_neighbours_Å": "H 0.95", "gap_at_Γ_eV": {"r²SCAN+rVV10": 4.96, "PBE0-D3(BJ)": 6.78}}, "top": {"distances_Å": {"M–X": 1.7, "M–Y": 1.87, "Y–H": 1.34, "X–H": 1.08}, "Bader_charges": {"M": 3.28, "X": -1.58, "Y": -0.81, "H": 0.7}, "gap_at_Γ_eV": {"r²SCAN+rVV10": 4.89, "PBE0-D3(BJ)": 6.71}}, "products": {"distances_Å": {"M–X": 1.91, "M–Y": 1.63, "Y–H": 3.2, "X–H": 0.98}, "Bader_charges": {"M": 3.29, "X": -1.52, "Y": -0.85, "H": 0.68}, "Y's_neighbours_Å": "Si 1.63", "gap_at_Γ_eV": {"r²SCAN+rVV10": 4.91, "PBE0-D3(BJ)": 6.76}}, "atoms_about_M_at_the_top_Å": "Si(M) 0.00 0.00 0.00; O -0.26 -1.28 -0.90; O 0.21 1.50 -0.56; O 1.61 -0.35 0.42; O(X) -0.45 0.03 1.64; F(Y) -1.85 0.32 0.03; H(H) -1.45 0.30 1.31; Si 1.58 1.88 -1.29; Si -1.28 -2.51 -0.99; Si 0.38 0.47 3.01; O -1.61 2.85 1.14; O 1.98 0.68 2.98; N -2.89 -2.38 -0.29; O 0.23 -0.88 3.86; N -0.59 1.75 3.53; O -4.09 -0.62 -1.71", "rates": {"25 °C": {"log10_prefactor_per_s": 12.9, "log10_rate_once_there_per_s": -12.9, "log10_rate_at_1_bar_per_s": -13.3, "its_range_over_the_methods": [-16.2, -13.0], "free_energy_of_reaction_eV": 1.14}, "400 °C": {"log10_prefactor_per_s": 12.3, "log10_rate_once_there_per_s": 0.8, "log10_rate_at_1_bar_per_s": -2.9, "its_range_over_the_methods": [-4.3, -2.9], "free_energy_of_reaction_eV": 1.74}, "900 °C": {"log10_prefactor_per_s": 12.1, "log10_rate_once_there_per_s": 5.5, "log10_rate_at_1_bar_per_s": 0.7, "its_range_over_the_methods": [-0.1, 0.7], "free_energy_of_reaction_eV": 2.5}}}, "doubts": ["Some of these results are doubtful; see the notes after them."], "notes_on_the_results": {"doubts": ["The path's own end is only 0.18 eV under its top, so the way on to the products' lowest form may pass higher."]}}, {"cell": 2, "atoms_M_and_X": [81, 67], "chosen_for": "a low top", "outcome": "The path has one saddle. M and X stay bonded in the products.", "over_the_free_gas_and_the_bare_film_eV": {"before the top": {"r²SCAN+rVV10": -0.34, "r²SCAN": -0.16, "rev-vdW-DF2": -0.22, "PBE0-D3(BJ)": -0.18}, "top": {"r²SCAN+rVV10": 0.22, "r²SCAN": 0.41, "rev-vdW-DF2": 0.28, "PBE0-D3(BJ)": 0.42}, "products": {"r²SCAN+rVV10": -0.51, "r²SCAN": -0.32, "rev-vdW-DF2": -0.42, "PBE0-D3(BJ)": -0.31}}, "barrier_eV": {"r²SCAN+rVV10": 0.56, "r²SCAN": 0.57, "rev-vdW-DF2": 0.5, "PBE0-D3(BJ)": 0.6}, "r²SCAN+rVV10": {"zero-point_energies_to_add_eV": {"before the top": 0.07, "top": -0.02, "products": 0.11}, "top's_imaginary_wavenumber_with_the_rest_of_the_film_held_per_cm": 800, "bare_film": {"M's_neighbours_Å": "O 1.59, O 1.64, O 1.65, N 1.71", "X's_neighbours_Å": "Si 1.64, Si 1.64", "angles_at_X_from_M_degrees": [125], "distances_Å": {"M–X": 1.64}, "Bader_charges": {"M": 3.23, "X": -1.63}, "gap_at_Γ_eV": {"r²SCAN+rVV10": 4.25, "PBE0-D3(BJ)": 6.07}}, "before the top": {"distances_Å": {"M–X": 1.68, "M–Y": 2.1, "Y–H": 1.01, "X–H": 2.26}, "Bader_charges": {"M": 3.24, "X": -1.62, "Y": -0.81, "H": 0.74}, "Y's_neighbours_Å": "H 1.01", "gap_at_Γ_eV": {"r²SCAN+rVV10": 4.29, "PBE0-D3(BJ)": 6.11}}, "top": {"distances_Å": {"M–X": 1.79, "M–Y": 1.9, "Y–H": 1.13, "X–H": 1.3}, "Bader_charges": {"M": 3.23, "X": -1.57, "Y": -0.81, "H": 0.71}, "gap_at_Γ_eV": {"r²SCAN+rVV10": 4.33, "PBE0-D3(BJ)": 6.16}}, "products": {"distances_Å": {"M–X": 2.01, "M–Y": 1.65, "Y–H": 1.9, "X–H": 0.99}, "Bader_charges": {"M": 3.24, "X": -1.52, "Y": -0.86, "H": 0.69}, "Y's_neighbours_Å": "Si 1.65", "gap_at_Γ_eV": {"r²SCAN+rVV10": 4.37, "PBE0-D3(BJ)": 6.2}}, "atoms_about_M_at_the_top_Å": "Si(M) 0.00 0.00 0.00; O 0.69 -1.10 -0.98; O -1.47 0.08 -0.84; N -0.06 -0.64 1.60; O(X) 1.55 0.88 0.10; F(Y) -0.37 1.80 0.45; H(H) 0.75 1.83 0.49; Si -2.03 1.16 -1.90; Si 3.02 0.33 0.66; N 2.83 -0.90 1.83; O -2.38 2.59 -1.17; O 1.32 3.19 1.69; N 4.03 -0.39 -0.55; O 3.50 1.63 1.54; Si 2.94 3.09 1.87", "rates": {"25 °C": {"log10_prefactor_per_s": 14.3, "log10_rate_once_there_per_s": 4.8, "log10_rate_at_1_bar_per_s": 2.3, "its_range_over_the_methods": [-1.0, 2.3], "free_energy_of_reaction_eV": 0.02}, "400 °C": {"log10_prefactor_per_s": 13.6, "log10_rate_once_there_per_s": 9.4, "log10_rate_at_1_bar_per_s": 4.0, "its_range_over_the_methods": [2.5, 4.0], "free_energy_of_reaction_eV": 0.6}, "900 °C": {"log10_prefactor_per_s": 13.4, "log10_rate_once_there_per_s": 11.0, "log10_rate_at_1_bar_per_s": 4.7, "its_range_over_the_methods": [3.9, 4.7], "free_energy_of_reaction_eV": 1.34}}}}, {"cell": 2, "atoms_M_and_X": [101, 62], "chosen_for": "low products", "outcome": "The path has one saddle. The barrier counts from another minimum of the molecule's, which lies 0.13 eV under the path's start. The products' lowest form is 0.09 eV under the path's own end. M and X stay bonded in the products.", "over_the_free_gas_and_the_bare_film_eV": {"before the top": {"r²SCAN+rVV10": -0.16, "r²SCAN": 0.02, "rev-vdW-DF2": -0.02, "PBE0-D3(BJ)": -0.02}, "top": {"r²SCAN+rVV10": 0.3, "r²SCAN": 0.48, "rev-vdW-DF2": 0.49, "PBE0-D3(BJ)": 0.44}, "products": {"r²SCAN+rVV10": -1.6, "r²SCAN": -1.43, "rev-vdW-DF2": -1.28, "PBE0-D3(BJ)": -1.49}}, "barrier_eV": {"r²SCAN+rVV10": 0.46, "r²SCAN": 0.46, "rev-vdW-DF2": 0.5, "PBE0-D3(BJ)": 0.46}, "r²SCAN+rVV10": {"zero-point_energies_to_add_eV": {"before the top": 0.08, "top": 0.04, "products": 0.12}, "top's_imaginary_wavenumber_with_the_rest_of_the_film_held_per_cm": 164, "bare_film": {"M's_neighbours_Å": "O 1.61, O 1.65, N 1.70, N 1.81", "X's_neighbours_Å": "Si 1.65, Si 1.67", "angles_at_X_from_M_degrees": [91], "distances_Å": {"M–X": 1.65}, "Bader_charges": {"M": 3.13, "X": -1.62}, "gap_at_Γ_eV": {"r²SCAN+rVV10": 4.25, "PBE0-D3(BJ)": 6.07}}, "before the top": {"distances_Å": {"M–X": 1.65, "M–Y": 3.59, "Y–H": 0.98, "X–H": 2.99}, "Bader_charges": {"M": 3.12, "X": -1.61, "Y": -0.81, "H": 0.74}, "Y's_neighbours_Å": "H 0.98", "gap_at_Γ_eV": {"r²SCAN+rVV10": 4.38, "PBE0-D3(BJ)": 6.2}}, "top": {"distances_Å": {"M–X": 1.74, "M–Y": 2.34, "Y–H": 1.04, "X–H": 1.3}, "Bader_charges": {"M": 3.12, "X": -1.57, "Y": -0.8, "H": 0.7}, "gap_at_Γ_eV": {"r²SCAN+rVV10": 4.26, "PBE0-D3(BJ)": 6.08}}, "products": {"distances_Å": {"M–X": 2.05, "M–Y": 1.61, "Y–H": 3.16, "X–H": 0.97}, "Bader_charges": {"M": 3.2, "X": -1.48, "Y": -0.86, "H": 0.67}, "Y's_neighbours_Å": "Si 1.61", "gap_at_Γ_eV": {"r²SCAN+rVV10": 4.26, "PBE0-D3(BJ)": 6.08}}, "atoms_about_M_at_the_top_Å": "Si(M) 0.00 0.00 0.00; O -1.11 0.30 1.12; N 1.49 0.26 0.80; O(X) -1.17 0.12 -1.28; N 0.81 -1.22 -1.01; H(H) -0.58 1.26 -1.54; F(Y) 0.19 1.92 -1.32; Si -0.50 -1.17 -2.09; Si 2.30 -0.88 -0.27; Si -1.06 1.30 2.38; O -1.50 -2.36 -1.81; O -2.55 2.47 -1.00; O -0.36 -0.68 -3.61; O 2.92 2.28 -0.90; O 2.45 1.08 -3.06; O 1.20 4.09 -0.42; Si -2.32 2.83 -2.59; N -2.10 1.61 -3.87; N -1.02 4.14 -2.63; Si 0.45 4.80 -1.68", "rates": {"25 °C": {"log10_prefactor_per_s": 13.3, "log10_rate_once_there_per_s": 5.5, "log10_rate_at_1_bar_per_s": 0.1, "its_range_over_the_methods": [-3.0, 0.1], "free_energy_of_reaction_eV": -1.07}, "400 °C": {"log10_prefactor_per_s": 13.0, "log10_rate_once_there_per_s": 9.5, "log10_rate_at_1_bar_per_s": 3.0, "its_range_over_the_methods": [1.6, 3.0], "free_energy_of_reaction_eV": -0.5}, "900 °C": {"log10_prefactor_per_s": 12.8, "log10_rate_once_there_per_s": 10.9, "log10_rate_at_1_bar_per_s": 4.1, "its_range_over_the_methods": [3.3, 4.1], "free_energy_of_reaction_eV": 0.24}}}}, {"cell": 2, "atoms_M_and_X": [107, 54], "chosen_for": "being typical", "outcome": "The path has one saddle. The barrier counts from another minimum of the molecule's, which lies 0.68 eV under the path's start.", "over_the_free_gas_and_the_bare_film_eV": {"before the top": {"r²SCAN+rVV10": -0.44, "r²SCAN": -0.26, "rev-vdW-DF2": -0.31, "PBE0-D3(BJ)": -0.3}, "top": {"r²SCAN+rVV10": 1.02, "r²SCAN": 1.21, "rev-vdW-DF2": 1.04, "PBE0-D3(BJ)": 1.19}, "products": {"r²SCAN+rVV10": 0.14, "r²SCAN": 0.31, "rev-vdW-DF2": 0.25, "PBE0-D3(BJ)": 0.3}}, "barrier_eV": {"r²SCAN+rVV10": 1.47, "r²SCAN": 1.47, "rev-vdW-DF2": 1.35, "PBE0-D3(BJ)": 1.48}, "r²SCAN+rVV10": {"zero-point_energies_to_add_eV": {"before the top": 0.08, "top": 0.04, "products": 0.12}, "top's_imaginary_wavenumber_with_the_rest_of_the_film_held_per_cm": 396, "bare_film": {"M's_neighbours_Å": "O 1.61, O 1.63, N 1.68, N 1.73", "X's_neighbours_Å": "Si 1.61, Si 1.61", "angles_at_X_from_M_degrees": [167], "distances_Å": {"M–X": 1.61}, "Bader_charges": {"M": 3.19, "X": -1.66}, "gap_at_Γ_eV": {"r²SCAN+rVV10": 4.25, "PBE0-D3(BJ)": 6.07}}, "before the top": {"distances_Å": {"M–X": 1.62, "M–Y": 2.74, "Y–H": 0.96, "X–H": 4.78}, "Bader_charges": {"M": 3.19, "X": -1.66, "Y": -0.8, "H": 0.76}, "Y's_neighbours_Å": "H 0.96", "gap_at_Γ_eV": {"r²SCAN+rVV10": 4.28, "PBE0-D3(BJ)": 6.1}}, "top": {"distances_Å": {"M–X": 1.81, "M–Y": 1.67, "Y–H": 3.22, "X–H": 1.62}, "Bader_charges": {"M": 3.22, "X": -1.62, "Y": -0.86, "H": 0.69}, "other_bonds_changed": {"made": {"O–H(H)": 1}}, "gap_at_Γ_eV": {"r²SCAN+rVV10": 4.3, "PBE0-D3(BJ)": 6.12}}, "products": {"distances_Å": {"M–X": 2.61, "M–Y": 1.6, "Y–H": 3.82, "X–H": 0.97}, "Bader_charges": {"M": 3.19, "X": -1.51, "Y": -0.86, "H": 0.67}, "Y's_neighbours_Å": "Si 1.60", "gap_at_Γ_eV": {"r²SCAN+rVV10": 4.29, "PBE0-D3(BJ)": 6.11}}, "atoms_about_M_at_the_top_Å": "Si(M) 0.00 0.00 0.00; F(Y) -1.52 0.46 -0.50; N 0.14 0.83 1.47; O -0.71 -1.48 0.49; N 0.68 1.08 -1.28; O(X) 1.49 -1.03 -0.05; H(H) 0.45 -2.09 -0.70; Si -0.62 2.36 1.62; Si -0.79 -2.06 2.01; O 0.45 -2.77 -1.47; Si 3.01 -1.59 -0.12; O 1.54 -0.86 -3.02; Si 1.72 -2.36 -2.52; O 3.92 -0.28 -0.25; N 3.14 -2.48 -1.62; O 1.33 -4.08 0.63; Si 0.47 -4.29 -0.68; N 3.45 -2.53 1.28; O -1.04 -4.59 -0.39", "rates": {"25 °C": {"log10_prefactor_per_s": 12.8, "log10_rate_once_there_per_s": -12.0, "log10_rate_at_1_bar_per_s": -12.6, "its_range_over_the_methods": [-15.6, -12.6], "free_energy_of_reaction_eV": 0.67}, "400 °C": {"log10_prefactor_per_s": 12.5, "log10_rate_once_there_per_s": 1.5, "log10_rate_at_1_bar_per_s": -2.6, "its_range_over_the_methods": [-4.0, -2.6], "free_energy_of_reaction_eV": 1.24}, "900 °C": {"log10_prefactor_per_s": 12.4, "log10_rate_once_there_per_s": 6.1, "log10_rate_at_1_bar_per_s": 0.8, "its_range_over_the_methods": [0.0, 0.8], "free_energy_of_reaction_eV": 1.99}}}, "doubts": ["Some of these results are doubtful; see the notes after them."], "notes_on_the_results": {"doubts": ["The path's stretches weren't all joined by saddles' own descents, so it may have a further hump."]}}, {"cell": 3, "atoms_M_and_X": [89, 47], "chosen_for": "a low top", "outcome": "The path has one saddle.", "over_the_free_gas_and_the_bare_film_eV": {"before the top": {"r²SCAN+rVV10": -0.54, "r²SCAN": -0.4, "rev-vdW-DF2": -0.46, "PBE0-D3(BJ)": -0.46}, "top": {"r²SCAN+rVV10": 0.1, "r²SCAN": 0.25, "rev-vdW-DF2": 0.13, "PBE0-D3(BJ)": 0.25}, "products": {"r²SCAN+rVV10": -1.26, "r²SCAN": -1.08, "rev-vdW-DF2": -1.05, "PBE0-D3(BJ)": -1.05}}, "barrier_eV": {"r²SCAN+rVV10": 0.64, "r²SCAN": 0.65, "rev-vdW-DF2": 0.59, "PBE0-D3(BJ)": 0.71}, "r²SCAN+rVV10": {"zero-point_energies_to_add_eV": {"before the top": 0.07, "top": -0.01, "products": 0.11}, "top's_imaginary_wavenumber_with_the_rest_of_the_film_held_per_cm": 625, "bare_film": {"M's_neighbours_Å": "O 1.60, O 1.64, O 1.64, N 1.71", "X's_neighbours_Å": "Si 1.64, Si 1.69", "angles_at_X_from_M_degrees": [94], "distances_Å": {"M–X": 1.64}, "Bader_charges": {"M": 3.21, "X": -1.61}, "gap_at_Γ_eV": {"r²SCAN+rVV10": 3.99, "PBE0-D3(BJ)": 5.8}}, "before the top": {"distances_Å": {"M–X": 1.66, "M–Y": 3.18, "Y–H": 0.96, "X–H": 1.62}, "Bader_charges": {"M": 3.21, "X": -1.61, "Y": -0.8, "H": 0.76}, "Y's_neighbours_Å": "H 0.96", "gap_at_Γ_eV": {"r²SCAN+rVV10": 4.05, "PBE0-D3(BJ)": 5.87}}, "top": {"distances_Å": {"M–X": 1.75, "M–Y": 2.06, "Y–H": 1.18, "X–H": 1.19}, "Bader_charges": {"M": 3.21, "X": -1.56, "Y": -0.79, "H": 0.69}, "gap_at_Γ_eV": {"r²SCAN+rVV10": 4.12, "PBE0-D3(BJ)": 5.95}}, "products": {"distances_Å": {"M–X": 2.7, "M–Y": 1.6, "Y–H": 2.56, "X–H": 0.97}, "Bader_charges": {"M": 3.23, "X": -1.48, "Y": -0.86, "H": 0.66}, "Y's_neighbours_Å": "Si 1.60", "gap_at_Γ_eV": {"r²SCAN+rVV10": 3.93, "PBE0-D3(BJ)": 5.74}}, "atoms_about_M_at_the_top_Å": "Si(M) 0.00 0.00 0.00; O -1.59 -0.09 0.22; O 0.71 -1.06 1.05; O(X) 0.27 0.58 -1.63; N 0.89 1.44 0.44; H(H) 0.23 -0.57 -1.94; F(Y) 0.02 -1.56 -1.34; Si 1.50 1.69 -1.19; Si 2.30 -1.11 1.28; Si -2.56 -1.36 0.39; N 2.81 0.79 -2.07; O -2.85 -2.08 -1.05; O -1.05 0.79 -4.10", "rates": {"25 °C": {"log10_prefactor_per_s": 13.5, "log10_rate_once_there_per_s": 2.6, "log10_rate_at_1_bar_per_s": 2.6, "its_range_over_the_methods": [1.2, 3.3], "free_energy_of_reaction_eV": -0.73}, "400 °C": {"log10_prefactor_per_s": 12.7, "log10_rate_once_there_per_s": 7.9, "log10_rate_at_1_bar_per_s": 4.9, "its_range_over_the_methods": [3.8, 4.9], "free_energy_of_reaction_eV": -0.17}, "900 °C": {"log10_prefactor_per_s": 12.4, "log10_rate_once_there_per_s": 9.7, "log10_rate_at_1_bar_per_s": 5.3, "its_range_over_the_methods": [4.6, 5.3], "free_energy_of_reaction_eV": 0.55}}}}], "run_times": ["r²SCAN+rVV10 relaxation of the film alone, in VASP, 3 runs (110 atoms): 214 to 222 s each on 16 vCPUs (AMD EPYC).", "a search for the reaction's paths with the learned potential PET-MAD and D3(BJ), 3 runs (112 atoms): 3,342 to 3,419 s each on 8 vCPUs (AMD EPYC, Intel Xeon).", "r²SCAN+rVV10 search for the saddle and its two sides, in VASP, with the learned potential PET-MAD choosing the steps, 6 runs (112 atoms): 1,507 to 8,437 s each on 16 vCPUs (AMD EPYC, Intel Xeon).", "r²SCAN+rVV10 relaxation of the products, in VASP, with the learned potential PET-MAD choosing the steps, 6 runs (112 atoms): 155 to 353 s each on 16 vCPUs (AMD EPYC).", "single points in r²SCAN+rVV10, then rev-vdW-DF2, then r²SCAN, then PBE0-D3(BJ), in VASP, 22 runs (2 to 112 atoms): 238 to 1,590 s each on 16 vCPUs (AMD EPYC, Intel Xeon).", "r²SCAN+rVV10 vibrations of the reacting atoms, by finite differences, in VASP, 24 runs (110 to 112 atoms): 470 to 4,122 s each on 16 vCPUs (AMD EPYC, Intel Xeon).", "r²SCAN+rVV10 single points with no spin, opposed spins and as a triplet, in VASP, 12 runs (112 atoms): 318 to 2,014 s each on 16 vCPUs (AMD EPYC, Intel Xeon).", "r²SCAN+rVV10 relaxation of the film once the gas is taken out, in VASP, with the learned potential PET-MAD choosing the steps, 6 runs (110 atoms): 191 to 279 s each on 16 vCPUs (AMD EPYC, Intel Xeon).", "r²SCAN+rVV10 relaxation and vibrations of the free gas, in VASP (2 atoms): 341 s on 16 vCPUs (Intel Xeon)."]}